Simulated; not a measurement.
{"formula": "Zn2(SO3)(SO4)", "space_group": "P-1", "property": "band gap under pressure", "method": {"name": "r²SCAN, from cells of slightly less and more volume with the shape and atoms relaxed, at 0 K", "program": "dft", "known_error": "In our tests of r²SCAN on nine mostly stiff crystals without moments, the gap's dE/d ln V was on average 1.0 eV from the measured one and its dE/dP 7 meV per GPa, though a soft crystal's error per GPa can be many times that."}, "notes": ["The remaining notes are on the crystal's structure and ground state.", "The gap in r²SCAN is typically 20 to 30% too narrow, by our tests."], "structure": {"cell": {"a": 5.606, "b": 5.762, "c": 9.116, "alpha": 75.12, "beta": 73.52, "gamma": 84.88}, "sites": [["Zn", "2i", 0.1187, 0.2476, 0.016], ["Zn", "2i", 0.2245, 0.1015, 0.534], ["S", "2i", 0.0064, 0.5241, 0.6906], ["S", "2i", 0.4826, 0.9539, 0.8113], ["O", "2i", 0.0268, 0.796, 0.5985], ["O", "2i", 0.0813, 0.5339, 0.8433], ["O", "2i", 0.2098, 0.9787, 0.9001], ["O", "2i", 0.2267, 0.3972, 0.6024], ["O", "2i", 0.387, 0.832, 0.2092], ["O", "2i", 0.408, 0.2626, 0.1034], ["O", "2i", 0.4747, 0.9124, 0.6554]], "relaxed_in": "r²SCAN", "starting_structure": "a calculated one from the Alexandria database"}, "values": {"gap_slope_with_pressure_meV_per_GPa": 62.4, "gap_slope_with_log_volume_eV": -3.86, "least_direct_gap_slope_with_log_volume_eV": -4.01, "hydrostatic_bulk_modulus_GPa": 61.9}, "ground_state": {"method": "r²SCAN", "program": "dft", "energy_above_hull_meV_per_atom": 99, "band_gap_eV": 4.11, "magnetic_order": "none"}, "notes_on_the_results": {"notes": ["With 2% less and more volume (steps of 0.02 in ln V), and the shape and atoms relaxed, the pressure changes by +1.30 and −1.17 GPa, which is a bulk modulus of 61.9 GPa. Each 1% of volume changes a by 0.71%, b by 0.13% and c by 0.18%, and the angles too.", "The r²SCAN gap changes by +76 meV when squeezed and by −78 meV when stretched, so dE/d ln V is −3.86 eV and dE/dP is 62.4 meV per GPa.", "The least direct gap changes by +82 meV when squeezed and by −79 meV when stretched, so its dE/d ln V is −4.01 eV and its dE/dP is 64.9 meV per GPa."]}, "run_times": {"this_property": ["r²SCAN relaxation in a fixed cell, 11 runs (22 atoms, 168 k-points): from 24 s (2 steps) to 56 s (8 steps) on 16 vCPUs (AMD EPYC), summing to 7.9 min.", "r²SCAN single point with band energies, 3 runs (22 atoms, 40 k-points): from 9 s (bands at 65 k-points) to 13 s (bands at 95 k-points) on 16 vCPUs (AMD EPYC), summing to 32 s.", "Together these used 2.2 vCPU-hours."]}}